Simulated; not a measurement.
{"formula": "BaZnO2", "space_group": "Pna2_1", "property": "Bader charges", "method": {"name": "r²SCAN, with Bader's analysis of the density", "program": "our DFT code", "known_error": "In our tests on over 100 crystals, our DFT code's and VASP's mean charges of an element differed by 0.01 e in the median, and by about 0.3 e at most, in perchlorates, where our DFT code's match a calculation with all the electrons."}, "notes": ["A Bader charge is not an oxidation state: in a salt it's usually smaller, and in an alloy it also counts how the atoms share the space.", "Our own script averages the atoms' charges, and gives any maximum of the density on a bond between two like atoms of a non-metal or metalloid to those atoms.", "The remaining notes are on the crystal's structure and ground state.", "The gap in r²SCAN is typically 20 to 30% too narrow, by our tests."], "caution": "The crystal's structure or ground state is in some doubt; see the notes after the results.", "structure": {"cell": {"a": 6.34, "b": 7.34, "c": 5.863}, "sites": [["Ba", "4a", 0.1419, 0.1114, 0], ["Zn", "4a", 0.0762, 0.633, 0.0057], ["O", "4a", 0.0027, 0.4168, 0.8245], ["O", "4a", 0.1166, 0.1587, 0.4446]], "relaxed_in": "r²SCAN", "starting_structure": "a calculated one from the Alexandria database"}, "values": {"mean_charges_e": {"Ba": 1.52, "Zn": 1.22, "O": -1.37}, "mean_basin_volumes_Å3": {"Ba": 25.6, "Zn": 11.4, "O": 15.6}}, "ground_state": {"method": "r²SCAN", "program": "our DFT code", "energy_above_hull_meV_per_atom": 79, "magnetic_order": "none"}, "notes_on_the_results": {"notes": ["The remaining notes are on the crystal's structure and ground state.", "The crystal lies 79 meV per atom above another structure of this formula, a measured one (COD 1540010) in space group P3_121."]}, "run_times": {"this_property": ["Our DFT code, r²SCAN single point with Bader charges (16 atoms, 150 k-points): 39 s on 4 vCPUs (AMD EPYC)."]}}